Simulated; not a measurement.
{"formula": "TiNbAlC", "space_group": "P-3m1", "property": "orbital make-up of the electronic states", "method": {"name": "r²SCAN, with Löwdin's projections of the states", "program": "our DFT code", "known_error": "In our tests on 61 crystals, our DFT code and VASP agreed within 0.05 eV on a centre and 1 point on a share nine times in ten, but another choice of orbitals often changes a share by 10 to 60% of itself, and typically moves a centre by 0.1 eV, or by 0.3 for an early metal's d and 0.7 for a metal's p."}, "notes": ["Our DFT code projects the states on free atoms' orbitals, made orthogonal by Löwdin's method, and our own script averages over energy, so counts and shares are approximate.", "A shell's centre is the mean energy of the middle 80% of its filled states, over all its element's atoms, and its marks are the means around their 10% and 90% points. Its count includes its share of the bonds, so a formally empty shell has one too.", "Energies are from the Fermi level, and states are counted down to −17 eV. A shell may have gaps between its marks, so its centre is a mean and needn't be a level. Weight in a distant band can pull a mark far out, and the centre too.", "Densities of states are of both spins, and are converged to about 5%, except beside narrow peaks and in dips. Those at the Fermi level are averaged over about 0.1 eV, so beside a steep edge they take in its tail.", "The rest of the states lies in shells that aren't named, such as most elements' outer s, or in no orbital, as between the atoms. Most metals' empty p shells aren't projected on, so their neighbours' counts and shares take in part of that weight."], "values": {"filled_shells": {"Ti 3d": {"electrons_per_atom": 2.8, "centre_eV": -2.19, "lower_mark_eV": -6.1, "upper_mark_eV": -0.5}, "Nb 4d": {"electrons_per_atom": 4.1, "centre_eV": -3.13, "lower_mark_eV": null, "upper_mark_eV": -0.7}, "Al 3p": {"electrons_per_atom": 2.2, "centre_eV": -2.73, "lower_mark_eV": -6.4, "upper_mark_eV": -1.0}, "C 2p": {"electrons_per_atom": 3.2, "centre_eV": -3.98, "lower_mark_eV": -5.6, "upper_mark_eV": -2.4}}, "states_at_the_fermi_level_per_eV_per_atom": 0.26, "mean_states_per_eV_per_atom_in_ranges_from_the_fermi_level": {"−1.5 to 0 eV": 0.53, "−0.3 to 0 eV": 0.29, "0 to 0.3 eV": 0.29, "0 to 1.5 eV": 0.46}, "shares_at_the_fermi_level_percent": {"Nb 4d": 52, "Ti 3d": 34, "Al 3p": 7, "C 2p": 3, "the rest": 4}, "states_at_the_fermi_level_per_eV_per_atom_of_its_element": {"Ti 3d": 0.36, "Nb 4d": 0.54, "Al 3p": 0.074, "C 2p": 0.036}}, "structure": {"cell": {"a": 3.078, "c": 13.867}, "sites": [["Ti", "2d", "1/3", "2/3", 0.0823], ["Nb", "2d", "1/3", "2/3", 0.4092], ["Al", "2d", "1/3", "2/3", 0.7541], ["C", "1a", 0, 0, 0], ["C", "1b", 0, 0, 0.5]], "relaxed_in": "r²SCAN", "starting_structure": "a calculated one from the Materials Project"}, "ground_state": {"method": "r²SCAN", "program": "our DFT code", "energy_above_hull_meV_per_atom": 21, "magnetic_order": "none"}, "notes_on_the_results": {"notes": ["Part of Nb 4d lies far down, among the s bands, which pull its lower mark down to −7.5 eV, so that isn't given as a value.", "Within 1.5 eV of the Fermi level the density of states, per eV and atom and averaged over about 0.1 eV, is highest (0.92) at −1.20 eV. It stays above half of that from −1.43 to −0.58 eV. Within 1.5 eV of the Fermi level it is lowest (0.26) at the Fermi level."]}, "run_times": {"this_property": ["Our DFT code, r²SCAN single point with density of states (8 atoms, 507 k-points, 3,125-point k-mesh for the density of states): 11 s on 16 vCPUs (AMD EPYC)."]}}